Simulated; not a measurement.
{"material": "amorphous Ga₅₁Ge₂₉W₂₀ oxide", "nominal_atomic_percent": {"Ga": 17.32, "Ge": 9.85, "O": 66.04, "W": 6.79}, "how_its_cells_were_made": "The learned potential PET-MAD-S 1.6 cooled 6 melts of about 102 atoms (starting temperature 3200 to 3600 K) at 71 to 79 K/ps, with its pressure corrected to DFT's, to 45% of their starting temperature, and then to 300 K in a few ps. VASP, in r²SCAN+rVV10 without spin, then relaxed each glass's atoms and volume at 0 K. Springs kept the hot anions from pairing. So fast a quench leaves more disorder than a real glass has, and the composition may really crystallise or unmix.", "cell": "Number 6 of 6. One cell's values scatter about the glass's.", "atoms_in_the_cell": {"Ga": 18, "Ge": 10, "O": 68, "W": 7}, "structure": {"method": "A learned potential's quench, last relaxed in r²SCAN+rVV10 by our DFT code.", "cubic_cell_side_angstrom": 11.66, "positions_angstrom": {"Ga": [[8.22, 4.35, 10.08], [2.56, 9.34, 8.58], [7.77, 6.75, 6.04], [2.2, 5.0, 5.02], [7.03, 1.73, 2.75], [5.03, 4.65, 10.44], [10.57, 2.89, 0.71], [9.9, 1.8, 9.68], [10.16, 0.4, 7.14], [0.17, 8.44, 11.04], [11.55, 6.79, 4.19], [2.4, 6.37, 2.09], [6.82, 5.72, 1.11], [3.77, 9.31, 2.62], [9.83, 9.58, 1.26], [4.95, 4.97, 3.42], [3.84, 3.56, 1.15], [4.78, 7.78, 0.22]], "Ge": [[0.55, 11.26, 10.56], [2.6, 6.69, 10.07], [1.15, 4.56, 11.41], [7.8, 11.37, 8.86], [7.52, 2.39, 7.44], [8.42, 0.54, 0.4], [3.36, 0.19, 0.43], [3.96, 1.61, 3.23], [7.6, 4.0, 4.73], [4.95, 10.46, 9.88]], "O": [[1.46, 3.29, 5.0], [1.83, 0.48, 11.33], [10.62, 10.44, 2.74], [9.26, 10.77, 8.14], [1.73, 7.53, 11.35], [4.32, 9.14, 10.83], [11.2, 1.5, 3.77], [8.69, 5.85, 0.93], [2.61, 0.94, 4.04], [3.88, 3.37, 3.13], [2.73, 9.08, 4.13], [5.71, 2.97, 6.97], [6.73, 6.23, 3.06], [4.65, 4.86, 8.69], [7.2, 8.04, 4.85], [10.53, 4.23, 1.95], [8.91, 7.58, 7.22], [3.27, 5.82, 3.68], [3.56, 4.86, 6.24], [2.78, 7.53, 8.6], [6.32, 6.08, 6.97], [9.3, 5.65, 9.37], [8.4, 0.75, 10.24], [2.35, 4.8, 1.07], [8.43, 10.5, 0.58], [3.95, 10.46, 8.47], [11.54, 8.58, 4.76], [2.7, 1.51, 6.67], [11.31, 0.68, 9.55], [3.61, 1.63, 1.46], [4.13, 3.28, 11.07], [3.6, 7.72, 1.7], [8.43, 0.62, 3.26], [8.58, 5.32, 5.29], [7.41, 3.65, 8.65], [6.91, 0.79, 7.82], [6.65, 10.27, 9.53], [10.0, 1.18, 0.9], [8.45, 8.7, 2.48], [5.57, 9.28, 3.01], [4.7, 0.16, 10.98], [7.99, 2.61, 5.74], [10.54, 7.91, 0.77], [1.87, 5.09, 9.91], [1.21, 9.86, 9.71], [0.87, 6.1, 5.47], [7.09, 1.49, 0.95], [7.57, 3.45, 3.08], [11.46, 5.66, 0.03], [9.98, 6.55, 3.27], [5.87, 4.52, 4.94], [0.55, 2.96, 11.55], [11.3, 10.17, 11.64], [8.18, 8.11, 9.99], [5.21, 4.86, 1.59], [6.38, 7.56, 1.02], [9.81, 11.31, 5.46], [10.98, 7.95, 9.45], [4.19, 6.33, 10.88], [1.75, 9.37, 6.87], [0.89, 11.19, 4.96], [9.35, 1.93, 7.91], [0.65, 6.59, 2.49], [0.05, 1.26, 6.62], [3.2, 10.7, 1.71], [6.77, 4.98, 11.01], [9.53, 3.23, 10.77], [5.55, 1.05, 3.56]], "W": [[10.36, 6.03, 1.55], [5.16, 4.67, 7.0], [10.08, 0.16, 3.77], [6.92, 8.08, 3.06], [1.34, 9.52, 5.18], [9.34, 7.39, 8.98], [1.48, 1.56, 5.5]]}}, "density": {"method": "The volume that VASP's r²SCAN+rVV10 gave after the learned potential's quench.", "known_error": "It was 4% from the measured density (root mean square) in 45 oxide glasses and dense films.", "g_per_cm3": 4.56}, "thermal_conductivity": {"method": "Calculated by the harmonic theory of Allen and Feldman, in r²SCAN+rVV10 without spin, by our plane-wave PAW DFT code. That relaxed the cell's atoms again at its volume, to 0.003 eV/Å, and found its force constants by perturbation theory, at 500 eV and Γ. They were interpolated to 4×4×4 wavevectors, with the long-ranged forces of the Born charges. A mode's diffusivity sums its couplings to the others by the heat flux, and we gave that sum's delta function a Gaussian's standard deviation of 1 meV, which is four spacings of the lower half of the modes. The modes have Bose–Einstein statistics, and the structure is frozen at every temperature. Anharmonicity, the long free paths of sound waves, any electrons' heat and a film's interfaces are left out.", "known_error": "It usually reads low, and it failed its check on films. For about 55 bulk oxide glasses at room temperature, it gave a median 0.8 of the measured value, and 0.65 to 1.1 for eight in ten. About a quarter of those were measured as diffusivities, which we multiplied by our own heat capacities. For 19 oxide and nitride films the median was 0.8 too, but that range was 0.5 to 1.6, and it predicted the changes between one laboratory's films no better than assuming none. In–Zn and In–Ga–Zn oxides read 0.45 to 0.75, and no oxide of Hf or Zr could be checked. Other temperatures are nearly unchecked, and the cold values can be much lower still, as Si₃N₄'s was at 100 K.", "at_300_k_w_per_m_k": 0.526, "along_x_y_and_z_at_300_k_w_per_m_k": [0.572, 0.474, 0.533], "by_temperature_w_per_m_k": {"100 K": 0.333, "150 K": 0.416, "200 K": 0.466, "250 K": 0.501, "300 K": 0.526, "400 K": 0.56, "500 K": 0.58, "600 K": 0.593}}, "dielectric_response": {"method": "Perturbation theory in r²SCAN+rVV10 by our DFT code, on a shifted 2×2×2 mesh, with the ions' part from the harmonic modes at Γ. One soft mode can dominate that part in a cell.", "known_error": "These weren't themselves checked against measurements. In 356 oxide cells both constants were a median 2% above those of a method in VASP, whose static constant erred by about 25% against measured oxides. That one was 1.6 to 1.8 times too high for five of nine films with much La or Zr, and only 0.4 to 0.6 of the four highest measured constants, those of Nb₂O₅, SrTa₂O₆, LaLuO₃ and a bismuth borate.", "electronic_dielectric_constant": 2.97, "static_dielectric_constant": 7.92, "mean_born_charges_e": {"Ga": 3.03, "Ge": 3.31, "O": -1.76, "W": 4.6}}, "run_times": ["r²SCAN+rVV10 relaxation, perturbation theory with a field and Allen–Feldman sums in our DFT code (103 atoms): 713 s on 16 vCPUs (AMD EPYC)."]}